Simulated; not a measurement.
{"formula": "CaCuSb", "space_group": "P6_3/mmc", "property": "electric field gradients and quadrupole couplings", "method": {"name": "r²SCAN", "program": "dft", "known_error": "In our tests on 74 crystals, 83 quadrupole couplings of various elements lay typically 10% from the measured ones, and within 25% four times in five, though small ones can be far off."}, "notes": ["The gradients are for atoms at rest. Vzz is the tensor's principal value of largest size. A coupling is the size of eQVzz/h, for the isotope's tabulated quadrupole moment Q (Stone, IAEA, INDC(NDS)-0833, 2021).", "Spin–orbit coupling is left out, which can move the gradients at and beside Sb. In our tests it moved some heavy elements' by next to nothing, and Bi's in Bi₂Se₃ by over half."], "caution": "Some of these results are doubtful; see the notes after them.", "structure": {"cell": {"a": 4.431, "c": 8.24}, "sites": [["Ca", "2a", 0, 0, 0], ["Cu", "2c", "1/3", "2/3", 0.25], ["Sb", "2d", "1/3", "2/3", 0.75]], "relaxed_in": "r²SCAN", "starting_structure": "a measured one from the Crystallography Open Database"}, "values": {"sites": {"Ca": {"Vzz_1e21_V_per_m2": -0.15, "asymmetry": 0.0, "isotope": "43Ca", "quadrupole_coupling_size_MHz": 0.148, "highest_NQR_line_MHz": 0.032}, "Cu": {"Vzz_1e21_V_per_m2": 7.25, "asymmetry": 0.0, "Vzz_axis": "along c", "isotope": "63Cu", "quadrupole_coupling_size_MHz": 38.6, "highest_NQR_line_MHz": 19.3}, "Sb": {"Vzz_1e21_V_per_m2": -4.96, "asymmetry": 0.0, "isotope": "121Sb", "quadrupole_coupling_size_MHz": 65.1, "highest_NQR_line_MHz": 19.5}}}, "ground_state": {"method": "r²SCAN", "program": "dft", "energy_above_hull_meV_per_atom": 0, "magnetic_order": "none"}, "notes_on_the_results": {"notes": ["By Löwdin's projections, Cu's d orbitals hold 9.81 electrons, and dxy + dx²−y² − (dxz + dyz)/2 − dz² is −0.04, with z along the axis of Vzz. These counts move charge from anions to cations, so they compare only between sites with like neighbours, and to about 0.03 electron. A positive imbalance makes Vzz more positive, but uneven p orbitals, which aren't counted, often outweigh it.", "At Ca and Sb, a coarser mesh of k-points may change the gradient by up to a quarter, or by 0.04 × 10²¹ V/m² where it is small.", "The remaining notes are on the crystal's structure and ground state.", "The ground state's bands, in r²SCAN, touch or overlap only slightly, and that functional can close a real gap.", "Spin–orbit coupling takes the ground state's density of states at the Fermi level from 0.02 to 0.06 per eV per atom."]}, "run_times": {"this_property": ["r²SCAN single point with electric field gradients (6 atoms, 3,610 k-points): 12 s on 16 vCPUs (Intel Xeon).", "r²SCAN single point with electric field gradients (6 atoms, 1,568 k-points): 17 s on 4 vCPUs (Intel Xeon).", "r²SCAN single point (6 atoms, 726 k-points): 7 s on 4 vCPUs (AMD EPYC).", "Together these used 4.8 vCPU-minutes."]}}